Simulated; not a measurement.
{"formula": "Rb3Cr2US6", "space_group": "C2/m", "property": "magnetic ground state among collinear orders", "method": {"name": "r²SCAN", "program": "dft", "known_error": "On compounds of Ce, Yb and the actinides in our tests, it told rightly whether a magnet has a net moment or is an antiferromagnet in 29 of 41, and gave moments to 30 of 43 that have no magnetic order. Its competing phases and elements may have used any of our builds. Put on one zero, their energies agreed within 0.13 meV per atom in nine of ten, but about one magnetic run in fifty ended in another state."}, "notes": ["The moments are spins alone, and a site's is that within a sphere whose radius is about 0.4 of its atom's shortest bond.", "A label such as S1 counts that element's sites, in the structure's order.", "The values with spin–orbit coupling rest on a further run, with no atom moved and the spins started along c. All the others leave it out. A small change in an actinide's spin doesn't show that the coupling matters little.", "The polarisation is averaged over about 0.1 eV.", "A partly filled 5f shell has several states in r²SCAN, and a calculation can end in one that is up to 0.1 eV per atom above the lowest, with another gap and another ranking of the magnetic orders.", "The moments on uranium are the spins alone, without the orbital moment, which opposes the spin and is usually as large or larger. The real moments on uranium, and their order, may be quite different, or they may vanish.", "r²SCAN can give a metal moments that are too large, or that the real one lacks, and can choose the wrong order.", "r²SCAN puts the magnetic metals Cr, Fe and Co too low in energy beside many of their compounds, so this crystal's energy above the hull may be too high."], "caution": "Some of these results are doubtful; see the notes after them.", "structure": {"cell": {"a": 6.615, "b": 11.454, "c": 7.93, "beta": 106.25}, "sites": [["Rb", "2a", 0, 0, 0], ["Rb", "4g", 0, 0.338, 0], ["Cr", "4h", 0, 0.1668, 0.5], ["U", "2d", 0, 0.5, 0.5], ["S", "4i", 0.2023, 0, 0.6796], ["S", "8j", 0.2393, 0.3211, 0.6813]], "relaxed_in": "r²SCAN", "starting_structure": "a calculated one from the Alexandria database"}, "values": {"magnetic_order": "ferromagnetic", "kind_of_order_is_decided_in_this_method": false, "net_moment_μB_per_formula_unit": 9.0, "magnetisation_T": 0.36, "site_moments_μB": {"Cr": 3.12, "U": 2.19, "S1": -0.08, "S2": -0.08}, "spin_polarisation_at_fermi_level_percent": 100, "whole_band_gap_of_the_insulating_spin_eV": 2.77, "with_spin_orbit": {"sizes_of_spin_moments_μB": {"Cr": 3.14, "U": 2.03}, "net_spin_moment_μB_per_formula_unit": 8.88}, "without_it_on_the_same_k_points": {"sizes_of_spin_moments_μB": {"Cr": 3.12, "U": 2.19}, "net_spin_moment_μB_per_formula_unit": 9.0}, "list_of_orders": [{"order": "parallel spins", "energy_meV_per_magnetic_atom": 0}, {"order": "spins opposed in none of the Cr–U pairs at 3.82 Å and half of the Cr–Cr pairs at 7.92 Å", "energy_meV_per_magnetic_atom": 0.3}, {"order": "spins opposed in none of the Cr–U pairs at 3.82 Å and all of the Cr–Cr pairs at 7.92 Å", "energy_meV_per_magnetic_atom": 0.5}, {"order": "Cr opposed to U (spins opposed in all of the Cr–U pairs at 3.82 Å and none of the Cr–Cr pairs at 7.92 Å) (1.7 μB on U)", "energy_meV_per_magnetic_atom": 139}]}, "ground_state": {"method": "r²SCAN", "program": "dft", "energy_above_hull_meV_per_atom": 45}, "notes_on_the_results": {"notes": ["By their coarse meshes of k-points, the list's energies can be several meV off.", "The magnetic order is undecided, since the lowest states are too close to rank with confidence. One of them has opposed spins and no net moment, and the values are for another.", "This is the lowest state found from 14 collinear starts. The list's distances and energies, per Cr or U atom, are from rougher runs with fewer k-points, on the structure relaxed from parallel spins. With the full k-points, and relaxed only where that promised a gain, the best other state of short period (spins opposed in none of the Cr–U pairs at 3.82 Å and all of Cr–Cr at 7.92 Å) lies 0.4 meV per Cr or U atom higher. An order that turns over less often, as with two layers up and two down, or unevenly, as with one spin in four, lies closer to parallel spins, at +0.2 meV per Cr or U atom with the full k-points, but isn't counted as the best other state. The list leaves out further states, from +53 up.", "It is a half-metal, with its gap in the minority spin. r²SCAN puts the filled 5f levels of uranium too high and the empty ones too low, which can close a gap, and then makes its magnetic order and spin polarisation unreliable.", "The ground state's bands, in r²SCAN, touch or overlap only slightly, and that functional can close a real gap.", "Spin–orbit coupling takes the ground state's density of states at the Fermi level from 0.11 to 0.14 per eV per atom."]}}